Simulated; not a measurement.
{"subject": "A step of wet etching: the Ta–O bond of TaO(OH)₂–OTaO(OH)₂, attacked in water by H₂PO₄⁻, with 3 further water molecules", "context": "The cluster is a free molecule that stands for one site of Ta₂O₅, with no lattice to hold it. A metal starts with at most four neighbours here, fewer than it has in many solids, and so may react far more easily than its film. Its levels include its uptake of water, which is taken to be fast, so they aren't like for like with a nonmetal's. It can take up only the case's own few waters, which it shares with any second metal, so it may still have too few. The etchant is met in hot phosphoric acid. Clusters and etchants are crossed systematically, so this needn't be a workable etch, and one step's rate isn't a film's etch rate.", "cluster_smiles": "[O]=[Ta]([OH])([OH])[O:2][Ta:1](=[O])([OH])[OH]", "etchant_smiles": "[O-:3]P(O)(O)=O", "numbered_atoms": "1 is the centre, 2 leaves it, and 3 or an atom like it attacks. Protons on N, O, S and halogens are free to move, so the names are of the starting forms.", "total_charge": -1, "method": {"search": "A learned potential (OrbMol-v2), with a correction for the solvent that we fitted to DFT, searched at random for the complexes, intermediates and saddles, with protons passing directly or by way of the other molecules. It kept only paths on which the named etchant breaks the named bond, though a water may bind the centre too, and which leave the cluster's other bonds whole. So an attack by another of the molecules, on another bond or on a capping group may be faster. It also left out structures with a further bridge to a metal, which can be much lower. Most of that search ran on a quicker network that we taught to copy the potential, which then refined the lowest. A second search tried more of the waters on each metal, and other ways of sharing them and their protons, at the minima and saddles of the likelier paths, and a third did so again at those that then seemed to decide the barrier. DFT converged those that seemed clearly lower, and ωB97M-V chose among them. B3LYP-D4 binds each of a metal's ligands about 10 kJ/mol more weakly than ωB97M-V. That, and its liking for H₃O⁺, were then allowed for in choosing those forms, the paths and the side wells. All structures are closed shells, so no path by way of radicals, or of the solid's own electrons and holes, was searched.", "structures_and_vibrations": "B3LYP-D4 in PySCF, in a C-PCM continuum of water with SMD's radii (but at least 2 Å for metals), then converged the lowest candidates, followed each saddle downhill to both its ends by relaxations in short steps, and gave the vibrations, by differences of its forces. Its basis is def2-SVP on H to F, and def2-TZVP on heavier atoms without the main groups' f functions, with diffuse functions on N, chalcogens and halogens. Every structure, vibration and energy here is from DFT or beyond. ", "energies": "Final energies are single points by PySCF, in the def2-TZVPD basis with density fitting, in SMD's continuum of water at 25 °C, with SMD18's radii for Br and I and at least 2 Å for each metal. Elements past Kr have def2's scalar-relativistic core potentials, and there is no other relativity, no spin–orbit coupling and no counterpoise correction. The second continuum is C-PCM, with 1.2 times the van der Waals radii (1.32 Å for H, and at least 2.4 Å for metals) and no surface tensions. The values in a vacuum are on the same structures. There most ions with two or more negative charges don't bind their last electrons, which only the basis holds in. CCSD(T) is a composite estimate of its basis limit in a vacuum, with ωB97M-V's solvation energy added: Hartree–Fock in quadruple zeta, MP2's correlation extrapolated from triple and quadruple zeta (both by PySCF), and Psi4's DLPNO-CCSD(T) less its local MP2 in triple zeta, with its normal cut-offs, but for a tight one on pairs and looser ones on triples. The bases are jun-cc-pV(n+d)Z for H, B to F and Al to Cl, cc-pwCVnZ for the d block, and aug-cc-pwCVnZ less its highest diffuse shell for the heavier p block, with core potentials from Cu on. The d block's outer cores and the heavier p block's d shells are correlated, and other cores are frozen. On 14 small reactions of ours, the local approximation was 0.014 eV (0.6% of their mean size) from canonical CCSD(T) on average, and at most 0.04 eV (3%), and bound every complex a little too weakly.", "charges_and_bond_orders": "Charges, Wiberg's bond orders (both in intrinsic atomic orbitals) and frontier levels are ωB97M-V's in SMD. Atoms are numbered by their lines in that point's own structure, and angles are in degrees.", "free_energies": "A free energy adds to each method's energy the zero-point and thermal terms of a rigid rotor and harmonic oscillator, with Grimme's free-rotor entropy for soft modes, at 1 mol/L. Each state is the lowest arrangement that was found for it, with no symmetry number or entropy of conformers, so values are for one bond. Changes of conformer and of hydrogen bonds, the moves of protons away from an intermediate's centre or within the reactants' and products' complexes, and a metal's uptake of water are all taken to be fast.", "barriers_and_rates": "The barrier is the largest rise in free energy along the path, from the separate reactants, their complex, or any intermediate that is reached before that rise's top. B3LYP-D4, with estimated thermal terms, judges which minima off the path are so reached. But where such a minimum seemed deep enough to raise the barrier, and its way in lay within about 30 kJ/mol of that top, ωB97M-V at 25 °C settles it for all methods. Every method's barrier is along the path that is lowest by ωB97M-V, which needn't be its own lowest. Rates are Eyring's, with no tunnelling or recrossing. The continuum is that of pure water at 25 °C at every temperature, which is a rough stand-in for a hot or concentrated bath, and its own entropy is counted in the energy. Bringing molecules together costs a gas's entropy here, so a barrier from the separate reactants probably grows too fast with temperature, by roughly 15 kJ/mol in 100 K, and these rates give no reliable activation energy."}, "known_errors": "These calculations missed their check against measurements, in every method. On 31 measured rates of molecules in water, ωB97M-V's barriers are 13 kJ/mol (17%) off on average, which is over a hundredfold in rate. It orders 49 of 53 clearly different pairs of molecules' rates rightly, but its differences are about as far off as the measured ones are large. Against 19 etch rates of Si, Ge and their compounds, each taken as one site's barrier, it's 27 kJ/mol (30%) off, and orders only 16 of 21 clear pairs rightly, so it doesn't predict selectivities. Its 22 activation energies are 30 kJ/mol (51%) too low on average. No molecule tested an oxidation, fluoride's attack on Si, or any bond of Si or Ge but Si–O, and nothing tested HfO₂, ZrO₂, a low-k film or any III–V compound but AlN. For metals, ωB97M-V's barriers are 15 kJ/mol (29%) too low on average for eight exchanges on dissolved Al and Ga. Against nine etch rates of metals' oxides they are 44 (54%) too low, and order only 8 of 14 clear pairs rightly. In our own tests, three new searches in place of the one, with an earlier and less thorough way of following them up, moved 102 barriers by 4 kJ/mol (6%) on average, 13 of them by over 10, and by at most 26. Converging and vibrating the structures again in a triple-zeta basis on every atom moved 21 smaller cases' barriers by 1.2 kJ/mol (1.4%) on average, and by at most 4. The forces leave out the grid's response. Adding it, on a finer grid, moved 34 structures' free energies by 0.3 kJ/mol on average (0.4% of a typical barrier), and by at most 3.", "separate_reactants": {"about": "The zero of every level is the cluster alone at 1 mol/L, and the etchant together with its waters at 1 mol/L, each in the continuum. Its metal has taken up no more water there, so the other levels include any that it then binds.", "cluster": {"centre": "Ta6", "centre's_charge": 2.02, "centre's_neighbours": [{"atoms": "Ta6–O5", "group": "O(Ta), which leaves", "length_ang": 1.925, "bond_order": 0.86, "charge": -0.82, "hydrogen_bonds_accepted": 0}, {"atoms": "Ta6–O7", "group": "O", "length_ang": 1.758, "bond_order": 1.72, "charge": -0.82, "hydrogen_bonds_accepted": 0, "angle_from_the_leaving_atom": 108}, {"atoms": "Ta6–O8", "group": "OH", "length_ang": 1.923, "bond_order": 0.92, "charge": -0.82, "hydrogen_bonds_accepted": 0, "angle_from_the_leaving_atom": 110}, {"atoms": "Ta6–O9", "group": "OH", "length_ang": 1.923, "bond_order": 0.91, "charge": -0.82, "hydrogen_bonds_accepted": 0, "angle_from_the_leaving_atom": 110}], "highest_filled_eV": -11.182, "lowest_empty_eV": 0.544}, "etchant_with_its_waters": {"molecules": "H₂PO₄⁻ + 3 H₂O", "highest_filled_eV": -10.132}}, "mechanism": "binding first: the metal takes a new group, beside its waters or in place of one, and the bond breaks afterwards", "lowest_path_found": [{"point": "the reactants' complex", "molecules": "Ta₂H₁₀O₁₀ + H₂PO₄⁻", "free_energy_at_25_C_kJ_per_mol": {"ωB97M-V": -82.7, "PBE0-D3(BJ)": -67.4, "r²SCAN-D4": -85.4, "LC-ωPBE-D3(BJ)": -88.1, "ωB97M-V in C-PCM": -125.3}, "energy_without_thermal_terms_by_ωB97M-V_kJ_per_mol": -153.0, "centre": "Ta6", "centre's_charge": 1.99, "centre's_neighbours": [{"atoms": "Ta6–O5", "group": "O(Ta), which leaves", "length_ang": 2.019, "bond_order": 0.65, "charge": -0.8, "hydrogen_bonds_accepted": 0}, {"atoms": "Ta6–O7", "group": "OH", "length_ang": 1.932, "bond_order": 0.92, "charge": -0.8, "hydrogen_bonds_accepted": 0, "angle_from_the_leaving_atom": 99}, {"atoms": "Ta6–O8", "group": "OH", "length_ang": 1.986, "bond_order": 0.76, "charge": -0.82, "hydrogen_bonds_accepted": 1, "angle_from_the_leaving_atom": 84}, {"atoms": "Ta6–O9", "group": "OH", "length_ang": 1.937, "bond_order": 0.9, "charge": -0.81, "hydrogen_bonds_accepted": 0, "angle_from_the_leaving_atom": 164}, {"atoms": "Ta6–O16", "group": "OH₂", "length_ang": 2.25, "bond_order": 0.32, "charge": -0.73, "hydrogen_bonds_accepted": 0, "angle_from_the_leaving_atom": 81}, {"atoms": "Ta6–O17", "group": "OH", "length_ang": 1.959, "bond_order": 0.86, "charge": -0.83, "hydrogen_bonds_accepted": 0, "angle_from_the_leaving_atom": 86}]}, {"point": "saddle 1", "what": "Between the two ends of its descents, Ta6–O13 forms.", "unstable_mode_per_cm": "91i", "that_mode_mostly_changes": ["Ta6–O13"], "free_energy_at_25_C_kJ_per_mol": {"ωB97M-V": -68.3, "PBE0-D3(BJ)": -50.4, "r²SCAN-D4": -67.1, "LC-ωPBE-D3(BJ)": -70.6, "ωB97M-V in C-PCM": -113.7}, "energy_without_thermal_terms_by_ωB97M-V_kJ_per_mol": -140.7, "centre": "Ta6", "centre's_charge": 2.04, "centre's_neighbours": [{"atoms": "Ta6–O5", "group": "O(Ta), which leaves", "length_ang": 1.878, "bond_order": 1.02, "charge": -0.81, "hydrogen_bonds_accepted": 0}, {"atoms": "Ta6–O7", "group": "OH", "length_ang": 2.006, "bond_order": 0.72, "charge": -0.83, "hydrogen_bonds_accepted": 1, "angle_from_the_leaving_atom": 86}, {"atoms": "Ta6–O8", "group": "OH", "length_ang": 1.934, "bond_order": 0.91, "charge": -0.82, "hydrogen_bonds_accepted": 0, "angle_from_the_leaving_atom": 135}, {"atoms": "Ta6–O9", "group": "OH", "length_ang": 1.93, "bond_order": 0.93, "charge": -0.8, "hydrogen_bonds_accepted": 0, "angle_from_the_leaving_atom": 113}, {"atoms": "Ta6–O13", "group": "O(P)", "length_ang": 2.949, "bond_order": 0.07, "charge": -1.03, "hydrogen_bonds_accepted": 2, "angle_from_the_leaving_atom": 74}, {"atoms": "Ta6–O16", "group": "OH", "length_ang": 2.017, "bond_order": 0.69, "charge": -0.83, "hydrogen_bonds_accepted": 1, "angle_from_the_leaving_atom": 92}]}, {"point": "intermediate 1", "what": "an intermediate with the bond whole, and a new group other than water on the metal", "molecules": "Ta₂H₁₂PO₁₄⁻", "free_energy_at_25_C_kJ_per_mol": {"ωB97M-V": -119.7, "PBE0-D3(BJ)": -94.0, "r²SCAN-D4": -117.4, "LC-ωPBE-D3(BJ)": -124.3, "ωB97M-V in C-PCM": -167.7}, "energy_without_thermal_terms_by_ωB97M-V_kJ_per_mol": -194.5, "centre": "Ta6", "centre's_charge": 1.99, "centre's_neighbours": [{"atoms": "Ta6–O5", "group": "O(Ta), which leaves", "length_ang": 1.926, "bond_order": 0.87, "charge": -0.8, "hydrogen_bonds_accepted": 0}, {"atoms": "Ta6–O7", "group": "OH", "length_ang": 1.925, "bond_order": 0.94, "charge": -0.79, "hydrogen_bonds_accepted": 0, "angle_from_the_leaving_atom": 100}, {"atoms": "Ta6–O8", "group": "OH", "length_ang": 2.017, "bond_order": 0.69, "charge": -0.84, "hydrogen_bonds_accepted": 1, "angle_from_the_leaving_atom": 82}, {"atoms": "Ta6–O9", "group": "OH", "length_ang": 1.938, "bond_order": 0.9, "charge": -0.81, "hydrogen_bonds_accepted": 0, "angle_from_the_leaving_atom": 165}, {"atoms": "Ta6–O13", "group": "O(P)", "length_ang": 2.005, "bond_order": 0.68, "charge": -0.94, "hydrogen_bonds_accepted": 0, "angle_from_the_leaving_atom": 88}, {"atoms": "Ta6–O17", "group": "OH₂", "length_ang": 2.27, "bond_order": 0.31, "charge": -0.73, "hydrogen_bonds_accepted": 0, "angle_from_the_leaving_atom": 84}]}, {"point": "saddle 2", "what": "Between the two ends of its descents, H22 moves from O12 to O5.", "unstable_mode_per_cm": "949i", "that_mode_mostly_changes": ["O5–H22", "O12–H22"], "free_energy_at_25_C_kJ_per_mol": {"ωB97M-V": -96.9, "PBE0-D3(BJ)": -75.9, "r²SCAN-D4": -100.5, "LC-ωPBE-D3(BJ)": -102.8, "ωB97M-V in C-PCM": -143.1}, "energy_without_thermal_terms_by_ωB97M-V_kJ_per_mol": -168.2, "centre": "Ta6", "centre's_charge": 2.0, "centre's_neighbours": [{"atoms": "Ta6–O5", "group": "O(Ta), which leaves", "length_ang": 2.024, "bond_order": 0.66, "charge": -0.84, "hydrogen_bonds_accepted": 1}, {"atoms": "Ta6–O7", "group": "OH", "length_ang": 1.921, "bond_order": 0.96, "charge": -0.78, "hydrogen_bonds_accepted": 0, "angle_from_the_leaving_atom": 168}, {"atoms": "Ta6–O8", "group": "OH", "length_ang": 1.922, "bond_order": 0.94, "charge": -0.79, "hydrogen_bonds_accepted": 0, "angle_from_the_leaving_atom": 96}, {"atoms": "Ta6–O9", "group": "OH", "length_ang": 1.926, "bond_order": 0.93, "charge": -0.81, "hydrogen_bonds_accepted": 0, "angle_from_the_leaving_atom": 87}, {"atoms": "Ta6–O10", "group": "O(P)", "length_ang": 2.059, "bond_order": 0.58, "charge": -0.96, "hydrogen_bonds_accepted": 0, "angle_from_the_leaving_atom": 82}, {"atoms": "Ta6–O16", "group": "OH₂", "length_ang": 2.262, "bond_order": 0.31, "charge": -0.73, "hydrogen_bonds_accepted": 0, "angle_from_the_leaving_atom": 85}], "other_changing_bonds": [{"atoms": "O5–H22", "length_ang": 1.226, "bond_order": 0.39}, {"atoms": "O12–H22", "length_ang": 1.197, "bond_order": 0.43}]}, {"point": "intermediate 2", "what": "an intermediate with the bond whole, and a new group other than water on the metal", "molecules": "Ta₂H₁₂PO₁₄⁻", "free_energy_at_25_C_kJ_per_mol": {"ωB97M-V": -102.7, "PBE0-D3(BJ)": -78.4, "r²SCAN-D4": -99.7, "LC-ωPBE-D3(BJ)": -107.0, "ωB97M-V in C-PCM": -148.2}, "energy_without_thermal_terms_by_ωB97M-V_kJ_per_mol": -182.3, "centre": "Ta6", "centre's_charge": 2.0, "centre's_neighbours": [{"atoms": "Ta6–O5", "group": "OH(Ta), which leaves", "length_ang": 2.142, "bond_order": 0.46, "charge": -0.8, "hydrogen_bonds_accepted": 0}, {"atoms": "Ta6–O7", "group": "OH", "length_ang": 1.918, "bond_order": 0.97, "charge": -0.79, "hydrogen_bonds_accepted": 0, "angle_from_the_leaving_atom": 83}, {"atoms": "Ta6–O8", "group": "OH", "length_ang": 1.945, "bond_order": 0.9, "charge": -0.81, "hydrogen_bonds_accepted": 0, "angle_from_the_leaving_atom": 97}, {"atoms": "Ta6–O9", "group": "OH", "length_ang": 1.935, "bond_order": 0.92, "charge": -0.8, "hydrogen_bonds_accepted": 0, "angle_from_the_leaving_atom": 169}, {"atoms": "Ta6–O10", "group": "O(P)", "length_ang": 2.036, "bond_order": 0.62, "charge": -0.96, "hydrogen_bonds_accepted": 0, "angle_from_the_leaving_atom": 80}, {"atoms": "Ta6–O16", "group": "OH", "length_ang": 2.091, "bond_order": 0.53, "charge": -0.82, "hydrogen_bonds_accepted": 2, "angle_from_the_leaving_atom": 82}]}, {"point": "saddle 3", "what": "Between the two ends of its descents, Ta6–O5 breaks.", "unstable_mode_per_cm": "67i", "that_mode_mostly_changes": ["O5–Ta6"], "free_energy_at_25_C_kJ_per_mol": {"ωB97M-V": -66.3, "PBE0-D3(BJ)": -47.9, "r²SCAN-D4": -66.5, "LC-ωPBE-D3(BJ)": -71.7, "ωB97M-V in C-PCM": -111.7}, "energy_without_thermal_terms_by_ωB97M-V_kJ_per_mol": -136.2, "centre": "Ta6", "centre's_charge": 1.95, "centre's_neighbours": [{"atoms": "Ta6–O5", "group": "OH(Ta), which leaves", "length_ang": 3.314, "bond_order": 0, "charge": -0.81, "hydrogen_bonds_accepted": 1}, {"atoms": "Ta6–O7", "group": "OH", "length_ang": 1.967, "bond_order": 0.81, "charge": -0.85, "hydrogen_bonds_accepted": 1, "angle_from_the_leaving_atom": 59}, {"atoms": "Ta6–O8", "group": "OH", "length_ang": 2.049, "bond_order": 0.61, "charge": -0.85, "hydrogen_bonds_accepted": 1, "angle_from_the_leaving_atom": 87}, {"atoms": "Ta6–O9", "group": "O", "length_ang": 1.761, "bond_order": 1.72, "charge": -0.8, "hydrogen_bonds_accepted": 0, "angle_from_the_leaving_atom": 165}, {"atoms": "Ta6–O10", "group": "O(P)", "length_ang": 2.044, "bond_order": 0.59, "charge": -0.95, "hydrogen_bonds_accepted": 0, "angle_from_the_leaving_atom": 74}, {"atoms": "Ta6–O16", "group": "OH", "length_ang": 2.01, "bond_order": 0.68, "charge": -0.84, "hydrogen_bonds_accepted": 1, "angle_from_the_leaving_atom": 79}]}, {"point": "the products' complex", "molecules": "TaH₄PO₈²⁻ + TaH₈O₆⁺", "free_energy_at_25_C_kJ_per_mol": {"ωB97M-V": -82.4, "PBE0-D3(BJ)": -65.2, "r²SCAN-D4": -83.6, "LC-ωPBE-D3(BJ)": -88.1, "ωB97M-V in C-PCM": -124.6}, "energy_without_thermal_terms_by_ωB97M-V_kJ_per_mol": -155.1, "centre": "Ta6", "centre's_charge": 1.98, "centre's_neighbours": [{"atoms": "Ta6–O5", "group": "OH(Ta), which leaves", "length_ang": 6.247, "bond_order": 0, "charge": -0.81, "hydrogen_bonds_accepted": 0}, {"atoms": "Ta6–O7", "group": "OH", "length_ang": 1.961, "bond_order": 0.85, "charge": -0.84, "hydrogen_bonds_accepted": 0}, {"atoms": "Ta6–O8", "group": "O", "length_ang": 1.783, "bond_order": 1.55, "charge": -0.82, "hydrogen_bonds_accepted": 1}, {"atoms": "Ta6–O9", "group": "OH", "length_ang": 1.988, "bond_order": 0.76, "charge": -0.88, "hydrogen_bonds_accepted": 0}, {"atoms": "Ta6–O10", "group": "O(P)", "length_ang": 2.027, "bond_order": 0.61, "charge": -0.95, "hydrogen_bonds_accepted": 0}, {"atoms": "Ta6–O15", "group": "OH", "length_ang": 2.027, "bond_order": 0.64, "charge": -0.85, "hydrogen_bonds_accepted": 1}]}], "barrier": {"at_25_C_kJ_per_mol": {"ωB97M-V": 60.1, "PBE0-D3(BJ)": 54.8, "r²SCAN-D4": 57.3, "LC-ωPBE-D3(BJ)": 58.3, "ωB97M-V in C-PCM": 77.0}, "range_over_the_methods_kJ_per_mol": 22.2, "that_range_as_percent_of_ωB97M-V's_barrier": 37, "by_ωB97M-V_it_runs": "from intermediate 3, a side well that is reached more easily than that top, to saddle 3", "its_parts_by_ωB97M-V_kJ_per_mol": {"energy_in_a_vacuum": 85.5, "the_continuum": -23.7, "zero_point_energy": -2.2, "thermal_enthalpy": -2.1, "minus_T_times_entropy": 2.5}, "the_same_rise_by_the_structures'_B3LYP-D4_kJ_per_mol": 49.8}, "rates": [{"celsius": 25, "barrier_by_ωB97M-V_kJ_per_mol": 60.1, "log10_of_the_rate_per_second_with_1_mol_per_L_of_etchant": {"ωB97M-V": 2.3, "PBE0-D3(BJ)": 3.2, "r²SCAN-D4": 2.8, "LC-ωPBE-D3(BJ)": 2.6, "ωB97M-V in C-PCM": -0.7}}, {"celsius": 80, "barrier_by_ωB97M-V_kJ_per_mol": 60.8, "log10_of_the_rate_per_second_with_1_mol_per_L_of_etchant": {"ωB97M-V": 3.9, "PBE0-D3(BJ)": 4.7, "r²SCAN-D4": 4.3, "LC-ωPBE-D3(BJ)": 4.1, "ωB97M-V in C-PCM": 1.4}}, {"celsius": 160, "barrier_by_ωB97M-V_kJ_per_mol": 62.0, "log10_of_the_rate_per_second_with_1_mol_per_L_of_etchant": {"ωB97M-V": 5.5, "PBE0-D3(BJ)": 6.1, "r²SCAN-D4": 5.8, "LC-ωPBE-D3(BJ)": 5.7, "ωB97M-V in C-PCM": 3.4}}], "another_path": {"mechanism": "binding first: the metal takes a new group, beside its waters or in place of one, and the bond breaks afterwards", "points": ["the reactants' complex", "saddle 1", "intermediate 1", {"point": "held point 1", "what": "No lower saddle was found for this part, in which Ta6–O5 breaks. In its place this is the structure relaxed with O5–Ta6 held apart, from which DFT falls to the bonded side when it's let go.", "force_left_on_that_bond_eV_per_ang": 0.06, "free_energy_at_25_C_kJ_per_mol": {"ωB97M-V": -65.4, "PBE0-D3(BJ)": -53.1, "r²SCAN-D4": -68.9, "LC-ωPBE-D3(BJ)": -72.9, "ωB97M-V in C-PCM": -97.3}, "energy_without_thermal_terms_by_ωB97M-V_kJ_per_mol": -125.2, "centre": "Ta6", "centre's_charge": 1.95, "centre's_neighbours": [{"atoms": "Ta6–O5", "group": "O(Ta), which leaves", "length_ang": 3.738, "bond_order": 0, "charge": -0.79, "hydrogen_bonds_accepted": 1}, {"atoms": "Ta6–O7", "group": "OH", "length_ang": 1.952, "bond_order": 0.84, "charge": -0.84, "hydrogen_bonds_accepted": 0, "angle_from_the_leaving_atom": 76}, {"atoms": "Ta6–O8", "group": "OH", "length_ang": 1.952, "bond_order": 0.85, "charge": -0.84, "hydrogen_bonds_accepted": 0, "angle_from_the_leaving_atom": 80}, {"atoms": "Ta6–O9", "group": "O", "length_ang": 1.759, "bond_order": 1.75, "charge": -0.78, "hydrogen_bonds_accepted": 0, "angle_from_the_leaving_atom": 178}, {"atoms": "Ta6–O10", "group": "O(P)", "length_ang": 2.023, "bond_order": 0.6, "charge": -0.95, "hydrogen_bonds_accepted": 0, "angle_from_the_leaving_atom": 73}, {"atoms": "Ta6–O16", "group": "OH₂", "length_ang": 2.164, "bond_order": 0.41, "charge": -0.73, "hydrogen_bonds_accepted": 0, "angle_from_the_leaving_atom": 74}]}, "the products' complex"], "barrier_at_25_C_kJ_per_mol": {"ωB97M-V": 61.1, "PBE0-D3(BJ)": 49.6, "r²SCAN-D4": 54.9, "LC-ωPBE-D3(BJ)": 57.0, "ωB97M-V in C-PCM": 91.4}}, "other_minima": [{"point": "intermediate 3", "what": "an intermediate with the bond whole, and a new group other than water on the metal", "molecules": "Ta₂H₁₀PO₁₃⁻ + H₂O", "free_energy_at_25_C_kJ_per_mol": {"ωB97M-V": -126.4, "PBE0-D3(BJ)": -102.7, "r²SCAN-D4": -123.7, "LC-ωPBE-D3(BJ)": -130.0, "ωB97M-V in C-PCM": -188.7}, "energy_without_thermal_terms_by_ωB97M-V_kJ_per_mol": -198.0, "centre": "Ta6", "centre's_charge": 1.98, "centre's_neighbours": [{"atoms": "Ta6–O5", "group": "O(Ta), which leaves", "length_ang": 1.994, "bond_order": 0.69, "charge": -0.81, "hydrogen_bonds_accepted": 0}, {"atoms": "Ta6–O7", "group": "OH", "length_ang": 1.932, "bond_order": 0.91, "charge": -0.8, "hydrogen_bonds_accepted": 0, "angle_from_the_leaving_atom": 93}, {"atoms": "Ta6–O9", "group": "OH", "length_ang": 1.92, "bond_order": 0.97, "charge": -0.81, "hydrogen_bonds_accepted": 0, "angle_from_the_leaving_atom": 170}, {"atoms": "Ta6–O13", "group": "O(P)", "length_ang": 2.147, "bond_order": 0.47, "charge": -1.01, "hydrogen_bonds_accepted": 0, "angle_from_the_leaving_atom": 84}, {"atoms": "Ta6–O14", "group": "O(P)", "length_ang": 2.206, "bond_order": 0.39, "charge": -0.99, "hydrogen_bonds_accepted": 1, "angle_from_the_leaving_atom": 83}, {"atoms": "Ta6–O17", "group": "OH", "length_ang": 1.928, "bond_order": 0.93, "charge": -0.82, "hydrogen_bonds_accepted": 0, "angle_from_the_leaving_atom": 87}]}], "ways_into_side_wells": [{"from": "intermediate 1", "to": "intermediate 3", "point": "saddle 4", "what": "Between the two ends of its descents, Ta6–O13 forms.", "unstable_mode_per_cm": "54i", "that_mode_mostly_changes": ["Ta6–O13"], "free_energy_at_25_C_kJ_per_mol": {"ωB97M-V": -102.5, "PBE0-D3(BJ)": -84.1, "r²SCAN-D4": -101.3, "LC-ωPBE-D3(BJ)": -105.2, "ωB97M-V in C-PCM": -152.9}, "energy_without_thermal_terms_by_ωB97M-V_kJ_per_mol": -176.6, "centre": "Ta6", "centre's_charge": 1.91, "centre's_neighbours": [{"atoms": "Ta6–O5", "group": "O(Ta), which leaves", "length_ang": 1.989, "bond_order": 0.7, "charge": -0.82, "hydrogen_bonds_accepted": 0}, {"atoms": "Ta6–O7", "group": "OH", "length_ang": 2.026, "bond_order": 0.65, "charge": -0.85, "hydrogen_bonds_accepted": 1, "angle_from_the_leaving_atom": 82}, {"atoms": "Ta6–O8", "group": "OH", "length_ang": 1.974, "bond_order": 0.8, "charge": -0.87, "hydrogen_bonds_accepted": 0, "angle_from_the_leaving_atom": 153}, {"atoms": "Ta6–O9", "group": "O", "length_ang": 1.768, "bond_order": 1.69, "charge": -0.81, "hydrogen_bonds_accepted": 0, "angle_from_the_leaving_atom": 105}, {"atoms": "Ta6–O10", "group": "O(P)", "length_ang": 2.06, "bond_order": 0.57, "charge": -0.97, "hydrogen_bonds_accepted": 0, "angle_from_the_leaving_atom": 85}, {"atoms": "Ta6–O13", "group": "O(P)", "length_ang": 3.023, "bond_order": 0.05, "charge": -1.06, "hydrogen_bonds_accepted": 1, "angle_from_the_leaving_atom": 78}]}], "net_reaction": {"about": "That bond's reaction with the neutral reagent, between separate molecules in the continuum with no explicit water, each at 1 mol/L but for water, which is pure. Against eight measured equilibria, ωB97M-V's net reactions are 28 kJ/mol (109%) too favourable for the four in which HF replaces a borate's OH, and 6 (47%) off on average for the rest.", "smiles": "O=P(O)(O)O + [O]=[Ta]([OH])([OH])[O][Ta](=[O])([OH])[OH] >> O=P(O)(O)[O][Ta](=[O])([OH])[OH] + [O]=[Ta]([OH])([OH])[OH]", "free_energy_at_25_C_kJ_per_mol": {"ωB97M-V": 1.4, "PBE0-D3(BJ)": 2.4, "r²SCAN-D4": 3.5, "LC-ωPBE-D3(BJ)": 0.1, "CCSD(T)": 5.4, "ωB97M-V in C-PCM": 9.5}, "energy_without_thermal_terms_by_ωB97M-V_kJ_per_mol": 3.3}, "other_saddles_or_held_points": {"about": "These are the structures' own B3LYP-D4 energies, with no thermal terms, above the reactants' complex. None is on the paths above.", "list": [{"between": ["the products' complex", "intermediate 3"], "is_a_saddle": true, "energy_kJ_per_mol": 36.0, "changing_bonds_ang": ["O–Ta 3.16"]}]}, "starts_in_the_search": 9269, "series": ["MO(OH)₂–OMO(OH)₂, in which what changes is the element M", "TaO(OH)₂–OTaO(OH)₂ with each etchant"], "structures_ang": {"the separate cluster": ["O -0.142 1.440 -2.378", "Ta -0.532 1.682 -0.681", "O -2.404 2.093 -0.513", "O 0.510 3.146 0.005", "O -0.118 0.062 0.274", "Ta 0.558 -1.716 0.570", "O 1.246 -2.305 -0.937", "O -0.866 -2.887 1.118", "O 1.922 -1.690 1.924", "H -3.028 2.115 -1.255", "H 1.171 3.635 -0.509", "H -1.169 -3.655 0.610", "H 2.852 -1.922 1.772"], "the reactants' complex": ["O -1.343 -0.127 -1.639", "Ta 0.479 -1.006 -1.881", "O 1.278 0.704 -2.156", "O -0.570 -2.004 -3.240", "O 0.543 -1.530 -0.090", "Ta 0.125 -1.156 1.850", "O -0.966 -2.703 2.241", "O -1.373 -0.081 1.110", "O -0.044 -0.317 3.588", "O -1.389 2.556 1.164", "P -0.686 3.077 -0.176", "O -1.564 2.501 -1.382", "O 0.701 2.446 -0.260", "O -0.770 4.564 -0.200", "O 2.023 -2.022 -2.484", "O 1.431 0.625 1.419", "O 1.795 -2.091 2.265", "H 1.064 1.430 -1.495", "H -0.107 -2.704 -3.724", "H -1.540 -0.130 0.139", "H -2.118 -0.489 -2.091", "H -1.482 1.507 -1.510", "H -1.390 1.552 1.240", "H 2.219 -2.491 -3.307", "H 1.122 1.351 0.781", "H 0.212 0.572 3.871", "H 1.830 1.068 2.183", "H 2.448 -2.426 1.635", "H -1.930 -2.676 2.148"], "saddle 1": ["O -0.260 0.336 -2.731", "Ta 0.553 -0.934 -1.778", "O 2.392 -0.877 -2.434", "O -0.049 -2.513 -2.799", "O 0.919 0.134 -0.136", "Ta 0.817 0.569 1.688", "O 0.952 -1.403 2.027", "O -0.615 0.780 2.970", "O 2.541 0.864 2.503", "O -1.620 3.172 0.265", "P -2.511 1.897 -0.098", "O -3.946 2.244 0.120", "O -1.945 0.703 0.664", "O -2.321 1.657 -1.667", "O 1.322 -2.631 -0.294", "O 0.731 2.545 1.288", "O -1.252 -1.419 -0.564", "H 2.669 -0.256 -3.123", "H 0.055 -3.402 -2.431", "H -1.479 0.792 2.507", "H 2.249 -2.889 -0.420", "H 3.095 0.090 2.691", "H -0.712 2.952 0.641", "H 1.250 -2.294 0.645", "H -1.495 1.187 -1.983", "H 0.878 -1.794 2.909", "H 1.381 2.908 0.667", "H -1.612 -0.605 -0.067", "H -1.986 -1.816 -1.058"], "intermediate 1": ["O 0.654 0.971 2.691", "Ta -0.690 1.286 1.389", "O -2.222 0.913 2.537", "O -0.989 3.222 1.558", "O -0.529 -0.485 0.608", "Ta -0.262 -1.762 -0.808", "O -0.838 -3.364 0.090", "O -2.055 -1.064 -1.414", "O 0.042 -2.632 -2.513", "O 4.073 -1.818 0.475", "P 2.749 -1.137 0.649", "O 2.232 -1.007 2.069", "O 1.661 -1.856 -0.252", "O 2.905 0.337 0.016", "O -2.288 1.351 -0.276", "O 0.609 1.805 -0.133", "O 0.459 0.037 -1.990", "H -3.143 1.149 2.356", "H -0.722 3.927 0.952", "H -2.327 -1.243 -2.326", "H 0.186 -2.364 -3.430", "H 1.300 0.207 2.505", "H 2.083 0.896 0.040", "H -2.193 2.070 -0.920", "H 1.337 -0.085 -2.384", "H 0.769 2.735 -0.347", "H -2.279 0.495 -0.800", "H -1.056 -3.418 1.032", "H 0.535 0.834 -1.371"], "saddle 2": ["O -2.136 0.858 -2.397", "Ta -1.041 1.457 -0.866", "O 0.243 2.309 -1.764", "O -2.148 3.013 -0.367", "O -0.092 -0.381 -0.795", "Ta 1.844 -0.967 -0.735", "O 3.672 -1.366 -0.299", "O 1.623 -2.481 -1.900", "O 2.203 0.409 -2.034", "O 1.201 -1.895 0.987", "P -0.164 -2.020 1.742", "O -1.247 -1.955 0.616", "O -0.251 -3.208 2.628", "O -0.326 -0.700 2.617", "O -0.319 1.473 1.106", "O 2.117 0.705 0.764", "O -2.844 0.241 0.278", "H 1.598 1.190 -2.084", "H -2.872 2.944 0.271", "H 0.898 -2.586 -2.535", "H -2.940 0.346 -2.226", "H -0.753 -1.214 -0.185", "H 2.692 1.418 0.443", "H -0.362 0.150 2.071", "H -0.519 2.278 1.607", "H 4.316 -1.216 0.405", "H 1.225 1.131 0.985", "H -3.126 0.695 1.088", "H -2.490 -0.628 0.579"], "intermediate 2": ["O -2.546 0.558 -2.313", "Ta -1.299 1.486 -1.140", "O -0.115 2.168 -2.272", "O -2.406 3.049 -0.750", "O -0.208 -0.268 -0.792", "Ta 1.854 -0.801 -0.559", "O 2.125 0.655 -1.777", "O 1.901 -2.174 -1.937", "O 3.707 -1.054 -0.064", "O 1.005 -2.194 0.661", "P -0.182 -2.265 1.696", "O -1.450 -1.862 0.945", "O -0.234 -3.572 2.416", "O 0.185 -1.106 2.754", "O -0.147 2.138 0.641", "O 1.675 0.417 1.131", "O -2.521 0.512 0.625", "H 4.181 -0.613 0.657", "H -3.086 3.046 -0.061", "H 1.752 -3.117 -1.776", "H -2.346 0.418 -3.250", "H -0.754 -0.938 -0.295", "H 2.488 0.767 1.525", "H 0.738 -0.405 2.305", "H 0.608 1.504 0.913", "H 1.423 1.276 -2.087", "H -0.665 2.331 1.438", "H -3.479 0.452 0.488", "H -2.207 -0.406 0.880"], "saddle 3": ["O 1.726 -0.858 -3.330", "Ta 0.243 -0.163 -2.304", "O 0.673 1.727 -2.583", "O -1.597 0.693 -1.297", "O 1.177 0.092 -0.514", "Ta -0.321 1.094 2.267", "O 1.338 1.953 1.651", "O -1.770 -0.295 1.857", "O -0.696 1.829 3.823", "O 0.683 -0.620 2.748", "P 0.956 -2.007 2.092", "O 1.412 -3.058 3.032", "O -0.410 -2.377 1.361", "O 2.012 -1.788 0.947", "O -1.009 -0.240 -3.809", "O -1.363 2.127 0.894", "O -0.309 -1.842 -1.500", "H 0.984 2.371 -1.932", "H -1.490 1.274 -0.480", "H -2.513 -0.040 1.293", "H 1.918 -1.806 -3.392", "H 1.718 -1.024 0.307", "H -1.091 3.045 0.741", "H 1.483 0.943 -0.160", "H -1.906 0.122 -3.824", "H 1.839 2.541 2.235", "H -2.265 0.028 -1.067", "H -1.100 -1.624 1.499", "H -0.322 -2.095 -0.557"], "the products' complex": ["O 2.781 0.237 0.112", "Ta 1.774 1.886 -0.049", "O 2.891 2.672 -1.404", "O 0.197 2.974 -0.295", "O 2.586 2.892 1.394", "Ta -0.466 -2.466 0.390", "O 0.518 -4.162 0.358", "O 0.335 -1.682 1.777", "O -2.069 -3.475 0.993", "O -1.764 -1.020 -0.184", "P -2.351 0.420 -0.048", "O -2.097 0.997 1.321", "O -1.869 1.268 -1.212", "O -3.950 0.236 -0.144", "O 0.493 -1.920 -1.310", "O 0.671 0.665 -1.491", "O 0.531 0.951 1.512", "H 2.697 3.491 -1.886", "H 0.701 -0.343 -1.450", "H -0.676 2.616 -0.566", "H 0.605 -0.036 1.651", "H -4.257 -0.088 -1.008", "H 2.309 2.831 2.320", "H -2.901 -2.985 1.072", "H 1.275 -2.439 -1.550", "H 0.362 -4.845 -0.311", "H -0.306 0.889 -1.540", "H 2.441 -0.668 0.048", "H -0.462 1.106 1.497"], "held point 1": ["O -0.144 -0.407 -3.708", "Ta 0.825 0.177 -1.564", "O 1.084 1.949 -2.405", "O -1.153 0.776 -1.323", "O 1.568 0.507 0.038", "Ta -1.132 1.042 2.567", "O -1.254 2.601 1.398", "O 0.406 1.677 3.588", "O -2.449 1.260 3.712", "O -0.499 -0.866 2.788", "P 0.643 -1.872 2.470", "O 0.967 -2.770 3.606", "O 0.184 -2.716 1.220", "O 1.905 -1.028 2.044", "O 2.388 -0.668 -2.429", "O -2.098 0.100 0.875", "O -0.010 -1.605 -1.071", "H 0.582 2.217 -3.188", "H -1.346 1.695 -1.555", "H 1.300 1.568 3.228", "H 0.097 -2.234 0.315", "H 1.773 -0.395 1.243", "H -1.736 0.399 -0.077", "H 0.385 -0.210 -4.498", "H 2.366 -1.034 -3.325", "H -0.759 2.613 0.563", "H -2.083 -0.871 0.886", "H -1.008 0.009 -3.862", "H -0.800 -1.915 -1.536"], "intermediate 3": ["O 0.267 1.405 2.391", "Ta -1.505 1.310 1.406", "O -2.659 0.773 2.854", "O -1.811 3.218 1.696", "O -0.943 -0.407 0.809", "Ta -0.367 -1.532 -0.733", "O -1.340 -3.074 -0.094", "O 3.132 -2.522 -2.691", "O 0.463 -2.445 -2.203", "O 3.568 -0.927 -0.473", "P 2.211 -0.635 0.079", "O 2.370 0.321 1.324", "O 1.373 -1.894 0.470", "O 1.202 0.004 -0.939", "O -2.804 1.282 -0.127", "O -0.124 2.154 -0.240", "O -1.611 -0.533 -1.816", "H -2.810 -0.150 3.109", "H -1.482 4.043 1.317", "H 3.408 -2.043 -3.488", "H 1.411 -2.517 -2.489", "H 1.519 0.713 1.733", "H -0.615 2.485 -1.008", "H -3.183 2.113 -0.448", "H -2.136 0.172 -1.355", "H 0.458 1.418 -0.585", "H 3.394 -1.939 -1.936", "H -1.909 -3.061 0.690", "H 0.525 2.267 2.749"], "saddle 4": ["O -0.395 1.216 -2.493", "Ta 0.838 0.089 -1.574", "O 2.524 0.767 -2.247", "O 0.783 -1.467 -2.749", "O 0.899 1.072 0.053", "Ta 0.443 1.400 1.961", "O 1.003 -0.539 2.129", "O -0.697 1.165 3.555", "O 1.781 2.358 2.606", "O -0.849 2.831 1.235", "P -2.103 2.341 0.424", "O -3.352 3.166 1.022", "O -2.268 0.862 0.737", "O -2.034 2.725 -1.027", "O 1.725 -1.410 -0.204", "O 1.165 -3.854 -1.262", "O -1.044 -0.846 -0.741", "H 2.944 0.393 -3.036", "H 0.852 -2.405 -2.485", "H -1.500 0.625 3.508", "H 1.491 -1.224 0.760", "H -3.512 3.003 1.967", "H 1.872 -4.503 -1.405", "H 1.563 -2.362 -0.408", "H -1.032 1.809 -1.994", "H 0.967 -0.975 2.991", "H 0.406 -4.369 -0.945", "H -0.916 -1.664 -0.236", "H -1.557 -0.206 -0.141"]}, "run_times": ["search by a learned potential (OrbMol-v2) plus a model of solvation (29 atoms): 681 s on 32 vCPUs (AMD EPYC).", "convergence of saddles, with the descents to their ends, by B3LYP-D4 in C-PCM water, in PySCF, 11 runs (29 atoms): 543 to 3,293 s each on 16 vCPUs (AMD EPYC, Intel Xeon).", "relaxation of the lowest candidates by B3LYP-D4 in C-PCM water, in PySCF, 10 runs (29 atoms): 407 to 1,159 s each on 16 vCPUs (AMD EPYC, Intel Xeon).", "search by a learned potential (OrbMol-v2) plus a model of solvation, 7 runs (13 to 29 atoms): 122 to 3,031 s each on 16 vCPUs (AMD EPYC, Intel Xeon).", "vibrations by B3LYP-D4 in C-PCM water, in PySCF, 10 runs (29 atoms): 1,174 to 2,280 s each on 32 vCPUs (AMD EPYC, Intel Xeon).", "def2-TZVPD single points in PySCF, in four functionals in SMD water, and in ωB97M-V also in C-PCM and a vacuum, 19 runs (29 atoms): 1,236 to 2,150 s each on 8 vCPUs (AMD EPYC, Intel Xeon).", "relaxation of the lowest candidates by B3LYP-D4 in C-PCM water, in PySCF, 2 runs (13 atoms): 430 to 449 s each on 8 vCPUs (AMD EPYC).", "vibrations by B3LYP-D4 in C-PCM water, in PySCF, 3 runs (13 to 16 atoms): 207 to 233 s each on 16 vCPUs (AMD EPYC, Intel Xeon).", "relaxation of the lowest candidates by B3LYP-D4 in C-PCM water, in PySCF, 3 runs (8 to 16 atoms): 63 to 199 s each on 4 vCPUs (AMD EPYC).", "search by a learned potential (OrbMol-v2) plus a model of solvation, 2 runs (8 atoms): 161 to 170 s each on 4 vCPUs (AMD EPYC).", "vibrations by B3LYP-D4 in C-PCM water, in PySCF, 2 runs (8 atoms): 79 to 147 s each on 4 vCPUs (AMD EPYC).", "def2-TZVPD single points in PySCF, in four functionals in SMD water, and in ωB97M-V also in C-PCM and a vacuum, 5 runs (8 to 16 atoms): 122 to 359 s each on 4 vCPUs (AMD EPYC)."]}